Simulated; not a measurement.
{"formula": "Rb6Sn5I6F10", "space_group": "C2/m", "property": "spin–orbit splittings at the band edges", "method": {"name": "r²SCAN with spin–orbit coupling", "program": "dft", "known_error": "In our tests on 11 semiconductors with no atom heavier than tellurium, r²SCAN's split-off energies were typically 5% under the measured ones (in Carrier and Wei, arXiv:cond-mat/0403409), while its gaps are usually too narrow, and its spin splittings have had only one test against measurement (Sakano et al., arXiv:1205.3005)."}, "notes": ["The bands, and so the gap, were made self-consistent with spin–orbit coupling, with no atom moved.", "The crystal has an inversion, which with time reversal keeps every level twofold, so no band's spins are split.", "Coordinates of k are in the reciprocal axes of the conventional cell.", "The remaining notes are on the crystal's structure and ground state.", "The gap of a halide in r²SCAN+rVV10 is typically 25 to 35% too narrow, by our tests.", "With spin–orbit coupling a gap in r²SCAN+rVV10 is usually too narrow, so it needn't be nearer the real one than the gap without."], "caution": "The crystal's structure or ground state is in some doubt; see the notes after the results.", "structure": {"cell": {"a": 20.319, "b": 6.372, "c": 12.493, "beta": 108.79}, "sites": [["Rb", "4i", 0.1089, 0, 0.5678], ["Rb", "4i", 0.2404, 0, 0.3624], ["Rb", "4i", 0.3921, 0, 0.1793], ["Sn", "2a", 0, 0, 0], ["Sn", "4i", 0.2592, 0, 0.8528], ["Sn", "4i", 0.3913, 0, 0.6596], ["I", "2b", 0, 0.5, 0], ["I", "2d", 0, 0.5, 0.5], ["I", "4i", 0.0116, 0, 0.2575], ["I", "4i", 0.1609, 0, 0.0422], ["F", "4i", 0.2958, 0, 0.7093], ["F", "8j", 0.1648, 0.2829, 0.4555], ["F", "8j", 0.1908, 0.2194, 0.757]], "relaxed_in": "r²SCAN+rVV10", "starting_structure": "a calculated one from the Materials Cloud three-dimensional crystals database, as copied in the data set Massive Atomic Diversity"}, "values": {"r²SCAN_gap_without_the_coupling_eV": 1.83, "r²SCAN_gap_with_the_coupling_eV": 1.72, "valence_top_at": "zone-boundary point k = (0.5, 0.5, 0)", "conduction_bottom_at": "zone-boundary point k = (0.5, 0.5, 0)", "valence_spin_splitting_meV": 0, "valence_spin_splitting_coefficient_α_eV_Å": 0, "conduction_spin_splitting_meV": 0, "conduction_spin_splitting_coefficient_α_eV_Å": 0}, "ground_state": {"method": "r²SCAN+rVV10", "program": "dft", "energy_above_hull_meV_per_atom": 0, "magnetic_order": "none"}, "notes_on_the_results": {"notes": ["Without the coupling, neither edge is a threefold level that lies clear of the other bands, so no split-off energy is given.", "The remaining notes are on the crystal's structure and ground state.", "The ground state's band edges weren't searched for again with spin–orbit coupling, so its gap with that may be too wide."]}, "run_times": {"this_property": ["r²SCAN single point (27 atoms, 16 k-points): 21 s on 4 vCPUs (AMD EPYC).", "r²SCAN single point (27 atoms, 60 k-points): 20 s on 16 vCPUs (AMD EPYC).", "r²SCAN single point with band energies, 2 runs (27 atoms, 16 k-points): 12 s (bands at 7 k-points) and 22 s (bands at 44 k-points) on 16 vCPUs (AMD EPYC).", "r²SCAN+SOC single point with band energies (27 atoms, 16 k-points, with a search for the band edges over many further k-points): 1.7 min on 16 vCPUs (AMD EPYC).", "Together these used 43 vCPU-minutes."]}}